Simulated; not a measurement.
{"formula": "Cd3ZnS4", "space_group": "P-43m", "property": "surface energy and band edges", "of": {"face": "(1 0 0)", "termination": "half a plane of Cd, with 2 S at 1.52 Å beneath it as cut"}, "method": {"name": "r²SCAN on a slab, with HSE06 for the band edges that are marked so", "program": "dft", "known_error": "In our tests on ten faces, ionisation energies were on average 0.4 eV off in HSE06 and 0.8 in r²SCAN, and up to 1.1 and 1.7 too low (MgO), and seven faces' affinities 0.3 and 0.4 eV off on average, and up to 0.9 and 1.2; the surface energy is untested."}, "notes": ["The cut leaves half of one plane on each side, and a face that ends in a whole plane can have very different values.", "The cut breaks 12.1 Cd–S (2.54 Å) bonds per nm², for the two new faces together.", "The slab is bare and stoichiometric. A learned potential (PET-OMat) chose its cut and starting positions, from which r²SCAN relaxed it, with its middle held. A reconstruction may have been missed.", "The remaining notes are on the crystal's structure and ground state.", "The gap in r²SCAN is typically 20 to 30% too narrow, by our tests."], "caution": "Some of these results are doubtful; see the notes after them.", "values": {"surface_energy_J_per_m2": 0.66, "ionisation_energy_eV": 5.76, "electron_affinity_eV": 4.02, "ionisation_energy_hse06_eV": 6.13, "electron_affinity_hse06_eV": 3.79, "gap_at_face_eV": 1.74, "tensile_surface_stress_averaged_over_directions_N_per_m": -0.2, "outer_atoms_move_out_from_slab_middle_A": {"Cd": -1.18}}, "structure": {"cell": {"a": 5.753}, "sites": [["Cd", "3c", 0, 0.5, 0.5], ["Zn", "1a", 0, 0, 0], ["S", "4e", 0.2365, 0.2365, 0.2365]], "relaxed_in": "r²SCAN", "starting_structure": "a calculated one from the Materials Project", "slab": {"atoms": 32, "thickness_A": 23.0, "surface_cell": {"a": 5.75, "b": 5.75, "gamma": 90.0}}}, "ground_state": {"method": "r²SCAN", "program": "dft", "energy_above_hull_meV_per_atom": 13, "magnetic_order": "none"}, "notes_on_the_results": {"notes": ["Relaxing moves Cd atoms by up to 1.2 Å, so the values are of a face that has rearranged, and may no longer end as it was cut."]}, "run_times": {"this_property": ["The learned potential PET-OMat, first guess at the structure, which DFT may not use (8 atoms): 10 s on 4 vCPUs (Intel Xeon).", "The learned potential PET-OMat, screening and relaxations of candidate slabs, 4 runs (at most 128 atoms): from 37 s (1 face) to 4.2 min (9 faces) on 16 vCPUs, summing to 8.0 min.", "r²SCAN single point, 13 runs: from 13 s (16 atoms, 66 k-points) to 5.0 min (96 atoms, 21 k-points, cell with vacuum) on 16 vCPUs (AMD EPYC), summing to 27 min.", "r²SCAN single point, 10 runs: from 9 s (8 atoms, 72 k-points) to 78 s (8 atoms, 1,176 k-points) on 4 vCPUs, summing to 5.2 min.", "r²SCAN relaxation in a fixed cell, 2 runs (24 atoms, cell with vacuum, 4 steps): 24 s (6 k-points) and 43 s (9 k-points) on 4 vCPUs (Intel Xeon).", "r²SCAN relaxation in a fixed cell, 2 runs (cell with vacuum): 13 s (32 atoms, 9 k-points, 2 steps) and 21 s (40 atoms, 6 k-points, 4 steps) on 16 vCPUs (AMD EPYC).", "r²SCAN single point with band energies, 2 runs (cell with vacuum): 28 s (32 atoms, 16 k-points, bands at 20 k-points) and 50 s (40 atoms, 12 k-points, bands at 22 k-points) on 16 vCPUs (AMD EPYC).", "r²SCAN single point with band energies (8 atoms, 54 k-points, bands at 1 k-point): 6 s on 4 vCPUs (AMD EPYC).", "HSE06 single point, 3 runs: from 9 s (8 atoms, 54 k-points) to 53 s (24 atoms, 6 k-points, cell with vacuum) on 16 vCPUs (AMD EPYC), summing to 1.7 min.", "Together these used 11 vCPU-hours.", "These runs were for 6 cuts of its faces together."]}}